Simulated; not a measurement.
{"formula": "LaCuP2", "space_group": "P4/nmm", "property": "relaxed structure and formation energy", "method": {"name": "r²SCAN", "program": "dft", "known_error": "On compounds other than oxides and halides in our tests, it missed measured formation enthalpies by 0.06 eV per atom and volumes by 1.6% on average. Its competing phases and elements may have used any of our builds. Put on one zero, their energies agreed within 0.13 meV per atom in nine of ten, but about one magnetic run in fifty ended in another state."}, "notes": ["A learned potential took the relaxation's first steps, and DFT finished it. No distortion of lower symmetry was looked for, except any that an order of spins or orbitals brings, so the crystal may be unstable against one.", "The hull is built from a list of measured and predicted phases of these elements, in the same method. Most of those were relaxed by a learned potential and then loosely by DFT, which in a few left the potential's cell as it was.", "In our tests the cohesive energies of 22 transition metals missed by 0.4 eV per atom on average, and a compound carries its elements' errors in proportion.", "The states at the Fermi level are averaged over about 0.1 eV.", "A label such as P1 counts that element's sites, in the structure's order.", "The formation energy is relative to double hcp La, fcc Cu and black P (measured enthalpies usually start from red P or else from white P, which lies higher)."], "structure": {"origin_choice": 2, "cell": {"a": 3.843, "c": 10.289}, "sites": [["La", "2c", 0.25, 0.25, 0.2651], ["Cu", "2a", 0.75, 0.25, 0], ["P", "2b", 0.75, 0.25, 0.5], ["P", "2c", 0.25, 0.25, 0.8637]], "relaxed_in": "r²SCAN", "before_relaxation": {"source": "a calculated one from the Alexandria database", "space_group": "P4/nmm", "origin_choice": 2, "cell": {"a": 3.849, "c": 10.26}, "sites": [["La", "2c", 0.25, 0.25, 0.2655], ["Cu", "2a", 0.75, 0.25, 0], ["P", "2b", 0.75, 0.25, 0.5], ["P", "2c", 0.25, 0.25, 0.8613]]}}, "values": {"formation_energy_eV_per_atom": -0.987, "energy_above_hull_meV_per_atom": 41, "cohesive_energy_eV_per_atom": 4.64, "band_gap_eV": 0.0, "states_at_fermi_level_per_eV_per_atom": 0.25, "unenhanced_sommerfeld_coefficient_mJ_per_K2_per_mol_of_atoms": 0.58, "density_g_per_cm3": 5.78, "volume_Å3_per_atom": 18.99, "magnetic_order": "none", "dimensions_of_bonding": 3, "is_polar": false, "nearest_neighbours_Å": {"Cu–P": 2.38, "P–P": 2.72, "La–P": 3.02}, "neighbours": {"La": "8 P (4 at 3.02 and 4 at 3.09 Å), 4 Cu at 3.34 Å and 4 La at 3.84 Å", "Cu": "4 P at 2.38 Å, 4 Cu at 2.72 Å and 4 La at 3.34 Å [CuP₄ tetrahedron]", "P1": "4 P at 2.72 Å and 4 La at 3.09 Å", "P2": "4 Cu at 2.38 Å and 4 La at 3.02 Å"}, "lowest_mixture_of_other_formulas": [{"formula": "LaCu2P2", "space_group": "I4/mmm", "share_of_atoms": 0.625, "formation_energy_eV_per_atom": -0.835, "structure_is_from": "Alexandria"}, {"formula": "LaP2", "space_group": "Cc", "share_of_atoms": 0.375, "formation_energy_eV_per_atom": -1.275, "structure_is_from": "the Materials Project"}], "energy_above_that_mixture_meV_per_atom": 12}, "notes_on_the_results": {"notes": ["Through its 8 P, La shares faces with 4 La, edges with 4 La and 4 Cu, and corners with 4 La and 8 Cu. Through its 4 P, Cu shares edges with 4 La and 4 Cu, and corners with 8 La and 4 Cu (Cu–P–Cu 108°).", "The crystal lies 41 meV per atom above another structure of this formula, one built by analogy in space group Pnma. That structure has a formation energy of −1.028 eV per atom and 19.2 Å³ per atom, and is listed with 16 atoms in its primitive cell. On its own mesh of k-points, that structure's gap is zero in r²SCAN.", "The relaxed crystal is itself among the listed phases, one built by analogy with a form of YCuP₂.", "No lower state came from starting with parallel spins.", "Its electrons could fill whole bands, but these overlap the next by at least 1.11 eV."]}, "run_times": {"relaxation_and_ground_state": ["The learned potential PET-MAD, first guess at the structure, which DFT may not use (8 atoms): 8 s on 4 vCPUs (AMD EPYC).", "r²SCAN single point, 5 runs (8 atoms): from 7 s (200 k-points, light settings) to 17 s (588 k-points) on 4 vCPUs (AMD EPYC), summing to 55 s.", "r²SCAN relaxation (8 atoms, 256 k-points, 5 steps): 17 s on 4 vCPUs (AMD EPYC).", "r²SCAN single point with band energies (8 atoms, 294 k-points, bands at 156 k-points): 23 s on 4 vCPUs (AMD EPYC).", "Together these used 6.9 vCPU-minutes."]}}